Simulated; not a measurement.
{"formula": "BaRh2Cu", "space_group": "R-3m", "property": "optical response and colour of a metal", "method": {"name": "r²SCAN", "program": "dft", "known_error": "In our tests on 21 metals, its reflectance near 633 nm missed the measured one by 4 percentage points in the median, but by 19 to 28 in copper, TiN and AuAl₂, and in an earlier test by 38 in VN."}, "notes": ["The spectrum is that of independent particles, without local fields or spin–orbit coupling. The free electrons' damping isn't calculated, but taken as 0.1 eV. The transitions between bands are smeared by 0.1 eV, and their lifetimes, which would smooth peaks and dips, are left out.", "A reflectance is a flat surface's at normal incidence, and the colour is that of its mirror reflection in daylight. They and ε are means over polarisations. The film is free-standing and has that mean ε, and the sunlight is AM1.5G. The sphere is far smaller than the wavelength, and a value for a range is a mean over photon energy. The dip is the lowest clear local minimum from 390 to 750 nm, and its place is only rough.", "r²SCAN puts the filled d bands of Cu too high, so any transitions from them begin too low, in a true metal by some tenths of an eV.", "The lowest plasmon is taken as the first energy at which ε₁ rises through zero with an ε₂ under 2, or under 5 if that zero is sharp. The strongest peak of energy loss can lie far higher."], "structure": {"cell": {"a": 4.378, "c": 16.408}, "sites": [["Ba", "3a", 0, 0, 0], ["Rh", "6c", 0, 0, 0.1792], ["Cu", "3b", 0, 0, 0.5]], "relaxed_in": "r²SCAN", "starting_structure": "a calculated one from the Alexandria database"}, "values": {"unscreened_plasma_energy_of_free_electrons_eV": 2.71, "least_unscreened_plasma_energy_over_polarisations_eV": 0.74, "polarisation_of_plasmon_and_onset": "across c", "lowest_plasmon_eV": 6.61, "interband_onset_eV": null, "reflectance_percent": {"450 nm": 57, "550 nm": 57, "633 nm": 51, "650 nm": 51}, "permittivity_at_633_nm": {"ε1": 3.6, "ε2": 17}, "dip_in_reflectance": {"wavelength_nm": 630, "reflectance_percent": 51}, "interband_ε2": {"0.5 eV": 49, "0.75 eV": 28, "1 eV": 52, "1.25 eV": 33, "1.5 eV": 16, "2 eV": 18, "3 eV": 9.7, "5 eV": 4.4}, "colour_CIELAB": {"L*": 79, "a*": -3, "b*": 0, "C*": 3}, "sunlight_absorbed_by_an_opaque_piece_percent": 42, "daylight_through_a_10_nm_film_percent": 25, "width_of_hyperbolic_range_eV": 0.05, "absorption_of_a_small_sphere_in_water_um2_per_um3": {"400 to 700 nm": 15, "700 to 1350 nm": 3.8}, "mean_interband_ε2_from_800_to_2500_nm": 34}, "ground_state": {"method": "r²SCAN", "program": "dft", "energy_above_hull_meV_per_atom": 13, "magnetic_order": "none"}, "notes_on_the_results": {"notes": ["The free electrons' plasma energy is 2.71 eV (3.3 across c and 0.7 along c). The plasmon is given for light polarised across c, where the crystal conducts best. That polarisation's ε₁ first rises through zero at 0.68 eV, but with an ε₂ of 46 that is too damped to count as a plasmon. The lowest zero that is sharp, or has little loss, is the plasmon at 6.61 eV. By axis, the lowest plasmons are: 6.61 eV (a zero at 0.68 eV is too damped) across c and none under 8 eV (a zero at 0.13 eV is too damped) along c.", "Up to 8 eV, the mean ε₂ of the transitions between bands has local peaks of 53 at 1.0 eV, 20 at 2.1 eV and 10 at 3.9 eV. For light polarised across c, the ε₂ of the transitions between bands is already over 1 at 0.3 eV, the lowest energy that is looked at, so no onset is given. A clear window, in which it stays under 1 just above the plasmon, is looked for only where the plasmon lies under 5 eV.", "At 633 nm, by axis, ε is −1.9 + 19i across c and 14 + 13i along c. Depending on the polarisation, it reflects 55% across c and 43% along c, a contrast of 12 points.", "The absorption of a small sphere of it in water has no strong, clear peak between 0.5 and 5 eV, but rises to 136 μm² per μm³ by 5 eV. The sphere's plasmon needs ε₁ near −3.5 and a small ε₂.", "From 1.35 eV to 1.40 eV the crystal is hyperbolic: ε₁ is negative for one polarisation and positive for another, and in both larger in size than ε₂. The loss matters least at 1.36 eV, where ε is −27 + 26i across c and 16 + 8.0i along c. Its lower end is set by the negative ε₁, and just beyond it ε is −29 + 29i across c. Its upper end is set by the negative ε₁, and just beyond it ε is −22 + 22i across c.", "The remaining notes are on the crystal's structure and ground state.", "The crystal lies 13 meV per atom above another structure of this formula, one from Alexandria in space group R3m."]}, "run_times": {"this_property": ["r²SCAN single point with independent-particle optics (4 atoms, 700 k-points, 175-point k-mesh for the optics, 75 bands, k·p interpolation between the k-points): 30 s on 4 vCPUs (AMD EPYC)."]}}